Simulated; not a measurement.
{"property": "binding energies and charge levels of a defect pair", "host": "zinc-blende InP", "formula": "InP", "space_group": "F-43m", "defect": "Cd on a site of In next to Zn on a site of In", "symbol": "Cd_In–Zn_In", "method": "The defects' values and the gaps are calculated by DFT, and not measured. The main ones are the hybrid HSE06's, with r²SCAN's beside them where those were obtained. The program is the DFT code, a plane-wave PAW code, at 420 eV, with one mean-value k-point in each supercell. In every functional the cell is held at r²SCAN's lattice, and the host's sites and the distances between them are r²SCAN's. At each charge r²SCAN relaxed many starts in the small cell (sites, bonds made or broken, spins and random moves), and the best of those in the main cell. HSE06 then relaxed the best few at the charges that might be stable, with further starts where a carrier might settle on one atom. In the main cell the lowest states' energies add r²SCAN's change from that k-point to a 2×2×2 mesh. Charged cells have Kumagai and Oba's correction (Phys. Rev. B 89, 195205), by our own code, with the static permittivity. Band edges are the perfect crystal's in the same functional, a hybrid's from a coarse mesh plus r²SCAN's change to a fine one, and they aren't shifted to the measured gap. As a check of the size, r²SCAN's lowest structures were relaxed again in the large cell. There is no spin–orbit coupling, dispersion term or vibrational energy. Each run's spin is collinear and fixed. Open shells with no net spin were tried only on dangling bonds in a covalent crystal, or where some moments had turned over by themselves. Holes on separate anions were mostly tried only with parallel spins, so their net spin is undecided.", "known_error": "Against 60 measured levels of pairs, most of them in Si and none a deep one in an oxide, this method's HSE06 missed by 0.09 eV on average and by at most 0.42, so close levels or spins may be in the wrong order, and 14 of the 60 came out metastable or at or beyond a band's edge. Against 18 measured binding energies HSE06 missed by 0.21 eV on average and by at most 0.74, nearly always binding too strongly. Other functionals' values weren't checked against measurements. Levels in wide-gap oxides and nitrides are probably less sure, since they move with the share of exact exchange. The large cell moved about 95% of r²SCAN's levels and bindings by 0.09 eV or less, though it tends to move a layered host's further. Searching 61 defects again, with three times the random moves, found a lower state in HSE06 for 5 of them, by 0.2 to 0.5 eV, and at 7 of 183 stable charges.", "definitions": "The two parts are nearest neighbours of their kinds of site, and an interstitial lies beside its partner or on an atom beside it. A binding energy is the separate parts' energy less the pair's, so it's positive where they attract. At a fixed charge the parts share it in the cheapest way that their counted states allow, which may leave a hole (h⁺) or an electron (e⁻) to the crystal. At a given Fermi level each has its own stable charge, and electrons come and go at that level. A neutral defect is the lowest of its neutral state and its charged ones with their carriers given to the crystal, at the band's edge or self-trapped. Each charge has the lowest sites, shape and spin that were found for it, so a level may join states on unlike sites. Levels are thermodynamic. Stable charges, structures and unlabelled values are HSE06's. A level at or just beyond an edge is of a localised state, and may lie inside the real gap, above all where HSE06's is too narrow. Another functional's values are for the same charges, from its own valence band, and may lie outside its own gap. They're left out where no such state was obtained in it, or its lowest isn't counted. A state isn't counted if a carrier has over 30% of its weight spread on the far half of the atoms, so shallow, hydrogen-like levels are missing, and such a donor or acceptor shows as charged across the gap. Nor is one in which the host breaks down at an extreme charge, by joining its anions with more holes than the parts bring or by further atoms leaving their sites, though most that have a milder charge's shape do count, as do most pairs with v_O at +2. Such states weren't searched in full. A state's energy is its cell's less the perfect cell's, with its electrons exchanged at the valence band's top and no reservoir for its atoms. Its nearest atoms are in Å from its middle. An atom's moment is the spin in its share of the cell, which can be a neighbour's dangling bond's. A small v is a vacancy.", "notes_with_values_in_HSE06_unless_they_name_another_method": ["Some of these results are doubtful; see the notes after them."], "band_gap_eV": {"HSE06": 1.35, "r2SCAN": 1.03}, "binding_energies": {"at_fixed_charge": [{"reaction": "Cd_In(-1) + Zn_In(-1) + 2 h⁺ → Cd_In–Zn_In(0)", "binding_eV": {"HSE06": 0.22}}, {"reaction": "Cd_In(-1) + Zn_In(-1) + h⁺ → Cd_In–Zn_In(-1)", "binding_eV": {"HSE06": 0.03}}, {"reaction": "Cd_In(-1) + Zn_In(-1) → Cd_In–Zn_In(-2)", "binding_eV": {"HSE06": -0.29, "r2SCAN": -0.28, "r2SCAN_in_the_large_cell": -0.28}}], "by_fermi_level_in_HSE06": [{"fermi_level": "the valence band's top", "reaction": "Cd_In(-1) + Zn_In(-1) → Cd_In–Zn_In(0) + 2 e⁻", "binding_eV": {"HSE06": 0.22}}, {"fermi_level": "mid-gap", "reaction": "Cd_In(-1) + Zn_In(-1) → Cd_In–Zn_In(-2)", "binding_eV": {"HSE06": -0.29}}, {"fermi_level": "the conduction band's bottom", "reaction": "Cd_In(-1) + Zn_In(-1) → Cd_In–Zn_In(-2)", "binding_eV": {"HSE06": -0.29}}], "between_neutral_defects_in_HSE06": {"binding_eV": {"HSE06": 0.22}, "with_their_carriers_in_the_crystal": ["Cd_In(-1)", "Zn_In(-1)"]}, "further_apart_in_r2SCAN": {"charge": -2, "about": "Some pairings beyond nearest neighbours, on the nearest pair's kinds of site, each relaxed once at its spin, with no search. A negative energy means that it's bound more strongly.", "pairings": [{"sites_apart_Å": 5.91, "energy_above_the_nearest_pair_eV": {"r2SCAN": -0.08}}]}}, "stable_charges_in_HSE06": [0, -1, -2], "charge_transition_levels": [{"transition": "(0/-1)", "above_valence_band_eV": {"HSE06": 0.19}, "below_conduction_band_in_HSE06_eV": 1.16}, {"transition": "(-1/-2)", "above_valence_band_eV": {"HSE06": 0.32}, "below_conduction_band_in_HSE06_eV": 1.03}], "parts_alone": {"Cd_In": {"stable_charges_in_HSE06": [-1], "charge_transition_levels": []}, "Zn_In": {"stable_charges_in_HSE06": [-1], "charge_transition_levels": []}}, "states": [{"method": "HSE06, with r²SCAN's change to the finer mesh in its energy", "charge": 1, "stable_for_fermi_levels_eV": null, "net_spin_μB": 1, "structure": "One P lies between the sites, with 1 P at 2.15 Å, 2 In at 2.62 Å and 1 Cd at 2.72 Å. One P lies between the sites, with 1 P at 2.15 Å, 2 In at 2.62 to 2.63 Å and 1 Cd at 2.69 Å. One Cd lies 0.49 Å from a 4-fold site of In, with 4 P at 2.46 to 2.72 Å. One Zn lies 0.55 Å from a 4-fold site of In, with 3 P at 2.35 Å. A 4-fold site of P is empty, 1.11 Å from the P, 3.18 Å from the P and 2.88 Å from the Cd. A 4-fold site of P is empty, 3.23 Å from the P, 1.17 Å from the P and 2.85 Å from the Cd. The two empty sites are 4.18 Å apart. Its largest moments, in μB, are 0.34 on P and 0.32 on P.", "energy_eV": {"HSE06": -371.043}, "of_which_Kumagai_Oba_correction_eV": 0.057}, {"method": "HSE06, with r²SCAN's change to the finer mesh in its energy", "charge": 0, "stable_for_fermi_levels_eV": [0.0, 0.19], "net_spin_μB": 0, "structure": "One P lies between the sites, with 1 P at 2.28 Å, 1 Zn at 2.40 Å and 2 In at 2.60 Å. One Cd lies 0.39 Å from a 4-fold site of In, with 3 P at 2.50 to 2.52 Å. One Zn lies 0.45 Å from a 4-fold site of In, with 4 P at 2.33 to 2.49 Å. A 4-fold site of P is empty, 1.03 Å from the P, 2.94 Å from the Cd and 2.81 Å from the Zn. Of the host's other atoms, these have drawn apart: P–In from 2.56 to 3.81 Å.", "energy_eV": {"HSE06": -371.175}, "of_which_Kumagai_Oba_correction_eV": 0, "nearest_atoms": ["P 0.59 -1.10 -0.59", "Cd -1.80 0.88 1.80", "Zn 1.33 1.07 -1.33", "P 2.20 -1.09 -2.20", "P -0.11 2.14 -2.81", "P 2.82 2.15 0.11", "P -3.08 2.13 0.05", "P -0.05 2.13 3.08", "P -3.07 -0.89 3.06", "In -1.49 -2.38 -1.46", "In 1.46 -2.38 1.49"], "next_state_found": {"method": "HSE06, with r²SCAN's change to the finer mesh in its energy", "higher_by_eV": {"HSE06": 0.22}, "net_spin_μB": 0, "structure": "One P lies between the sites, with 1 P at 2.29 Å, 1 Cd at 2.55 Å and 2 In at 2.58 Å. One Cd lies 0.56 Å from a 4-fold site of In, with 4 P at 2.47 to 2.69 Å. One Zn lies 0.53 Å from a 4-fold site of In, with 3 P at 2.35 to 2.36 Å. A 4-fold site of P is empty, 1.10 Å from the P, 2.87 Å from the Cd and 3.09 Å from the Zn. Of the host's other atoms, these have drawn apart: P–In from 2.56 to 3.76 Å."}}, {"method": "HSE06", "charge": -1, "stable_for_fermi_levels_eV": [0.19, 0.32], "net_spin_μB": 1, "structure": "One Cd lies on a 4-fold site of In, with 4 P at 2.55 to 2.64 Å. One Zn lies on a 4-fold site of In, with 4 P at 2.41 to 2.46 Å. Those two atoms are 4.13 Å apart. Its largest moments, in μB, are 0.25 on P.", "energy_eV": {"HSE06": -370.988}, "of_which_Kumagai_Oba_correction_eV": 0.124, "nearest_atoms": ["Cd 1.46 -0.01 -1.46", "Zn -1.46 0.01 1.46", "P -0.07 1.38 2.88", "P -2.88 1.38 0.07", "P -0.10 -1.46 0.10", "P -2.86 -1.44 2.86", "P -0.02 1.44 -2.95", "P 2.94 1.44 0.03", "P 2.93 -1.53 -2.93"]}, {"method": "HSE06, with r²SCAN's change to the finer mesh in its energy", "charge": -2, "stable_for_fermi_levels_eV": [0.32, 1.35], "net_spin_μB": 0, "structure": "One Zn lies on a 4-fold site of In, with 4 P at 2.39 to 2.44 Å. One Cd lies on a 4-fold site of In, with 4 P at 2.55 to 2.58 Å. Those two atoms are 4.10 Å apart.", "energy_eV": {"HSE06": -370.666}, "of_which_Kumagai_Oba_correction_eV": 0.394, "nearest_atoms": ["Zn 0.00 -1.45 -1.45", "Cd 0.00 1.45 1.45", "P 1.37 -0.07 -0.07", "P 1.37 -2.87 -2.87", "P -1.44 -2.85 -0.06", "P -1.43 -0.06 -2.85", "P -1.51 2.97 0.02", "P -1.51 0.02 2.97", "P 1.44 2.97 2.96"]}], "search": {"charges_tried": [-4, -3, -2, -1, 0, 1, 2], "r2SCAN_relaxations_in_the_small_cell": 375, "r2SCAN_relaxations_in_the_main_cell": 23, "HSE06_relaxations": 7}, "host_crystal": {"lattice": "relaxed in r²SCAN", "primitive_cell_Å": ["2.9536 -2.9536 0.0000", "-2.9536 0.0000 -2.9536", "2.9536 2.9536 0.0000"], "atoms_Å": ["In 0.0000 0.0000 0.0000", "P 1.4768 -1.4768 -1.4768"], "static_permittivity_in_r2SCAN_xx_yy_zz": [12.7, 12.7, 12.7], "supercells": {"small": {"atoms": 64, "nearest_image_Å": 11.8}, "main": {"atoms": 216, "nearest_image_Å": 17.7, "matrix": [[-3, -6, -3], [-3, 0, 3], [-3, 0, -3]], "k_point": [0.23, -0.23, -0.25]}, "large": {"atoms": 512, "nearest_image_Å": 23.6}}}, "notes_on_the_results": {"notes_with_values_in_HSE06_unless_they_name_another_method": ["Cd_In–Zn_In(0) has more of the host's atoms off their sites than at -2, so its further carriers may be held by the rearranged host as much as by the defect.", "Cd_In–Zn_In(-1) is at one k-point alone, with no change to the finer mesh."]}, "run_times": ["search of many r²SCAN relaxations, four at a time, in the small cell, 11 runs (64 atoms): 685 to 3,423 s each on 16 vCPUs (AMD EPYC, Intel Xeon).", "r²SCAN relaxation, in the main cell, 25 runs: 4 to 15 s each on one H100.", "HSE06 band edges, in the primitive cell (2 atoms): 10 s on 32 vCPUs (AMD EPYC).", "r²SCAN band edges, in the primitive cell, 2 runs (2 atoms): 5 to 24 s each on 32 vCPUs (AMD EPYC).", "HSE06 relaxation, in the main cell, 8 runs: 12 to 41 s each on one H100.", "r²SCAN single point, in the main cell on 2×2×2 k-points, 13 runs: 8 to 16 s each on one H100.", "r²SCAN single point, in the main cell, 5 runs: 4 to 7 s each on one H100.", "r²SCAN relaxation, in the large cell, 5 runs: 12 to 37 s each on one H100."]}